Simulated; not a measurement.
{"material": "A free film of polar orthorhombic (Pca2₁) ZrO2 with (011) faces, 3 layers of cations thick, at its crystal's own lattice, bare", "series": ["A free film of polar orthorhombic (Pca2₁) ZrO2 with (011) faces, at its crystal's own lattice, bare. What changes is the thickness.", "A free film of a compound in the phase polar orthorhombic (Pca2₁) with (011) faces, 3 layers of cations thick, at its crystal's own lattice, bare. What changes is the compound.", "A free film of ZrO2 with faces that come from the fluorite cube's {110}, 3 layers of cations thick, at its crystal's own lattice, bare. What changes is the phase and its face."], "method": "Plane-wave PAW DFT in VASP 6.6.1, with static nuclei and a 600 eV cutoff, on a neutral periodic film of Zr6O12 with 14 Å of vacuum and a dipole correction. It was cut from the crystal's r²SCAN+rVV10 structure (indexed on a cell of 5.273, 5.062 and 5.085 Å at 90.0°, 90.0° and 90.0°), with a face of 5.273 × 7.175 Å at 90.0°. Energies are on a 2×1 k-mesh that is shifted off Γ. Levels are on a 2×2 one with Γ, which can miss a band's edge, and so are HSE06's energies, as differences from r²SCAN+rVV10's. One-shot HSE06 is HSE06's energy and levels on r²SCAN+rVV10's orbitals, without self-consistency. There is no vibrational energy, substrate or electrode. The learned potential PET-MAD, with an electrostatic term of ours, relaxed 474 arrangements of a face on 1 cut between the layers of cations, with the inside held, and then 22 whole films. It also relaxed 6 starts made from the forms that like films take at another thickness or strain, in a smaller cell or in a like compound. With steps from PET-MAD, r²SCAN+rVV10 relaxed 5 structures, and this is the lowest. The others ended +0.00, +0.00, +0.02 and +0.18 eV from it. One that only DFT keeps may have little or no barrier against leaving its phase. No larger cell was searched, and no other phase unless this film or a like one fell into it. Every atom was free, with no symmetry. The other functionals' values are single points on that structure and on its crystal's. By our own marks, a film keeps its phase if at most a twentieth of its middle layers' bonds break, as few are new, and as vectors they lie within 0.35 Å of the crystal's on average. A bond that moves by over 1.2 Å counts as broken.", "known_errors": ["r²SCAN+rVV10's bare surface energies, as means over Wulff shapes, against 17 measured on oxides, nearly all by calorimetry on powders: 28% off on average (our mark is 25%), and 7 are too large in size; the changes between them are 79% off (mark 50%), and 37 of 49 go the right way. This missed our marks. The measurements disagree too: monoclinic ZrO2 has 3.45 J/m² by its heat of solution (Radha et al., 2009), and 1.93 by that of adsorbing water (Drazin and Castro, 2015).", "r²SCAN+rVV10's shifts of the outer atoms, against 18 from diffraction on TiO2, Al2O3, MgO and ZnO: 64% off on average (our mark is 40%), and 12 are too large in size; 16 of 18 have the right sign. This missed our marks.", "The crystals' ionisation energies in HSE06, one-shot or self-consistent, against 9 from photoemission on oxides and GaN: 7% off on average (our mark is 10%), and 3 are too large in size; the changes between them are 71% off (mark 50%), and 24 of 27 go the right way. This missed our marks.", "A search with twice the effort, from another seed, found a lower form, by over 0.02 J/m², in 0 of 40 bare films that keep their phase. The largest gain was 0.00 J/m², or 0% of their mean surface energy.", "The records give the forms so found, but a film with no such start may have missed as much.", "In PBEsol, Quantum ESPRESSO's energies for each area differ from VASP's by 1.1% on average, in 82 of our bare films.", "On average over the 319 of our bare ZrO2 films that had both, one-shot HSE06 differs from self-consistent HSE06 by 0.2% in the energy for each area, +0.05 eV (+0.6%) in the ionisation energy and +0.12 eV (+2.4%) in the gap."], "doubts": ["Some of these results are doubtful; see the notes after them."], "thickness_at_the_crystal's_density_nm": 0.54, "r²SCAN+rVV10_phase": "Of the 17 bonds that its middle has as cut, it has broken 8, and it has made 2 new. As vectors they lie 1.00 Å from the crystal's. The coordination there is 5.5. So it has left its phase, as it was cut.", "energies": {"about": "The film's energy over that of its crystal, for the area of its two faces, so it's their mean.", "excess_energy_J_per_m2": {"r²SCAN+rVV10": 1.657, "r²SCAN": 1.423, "PBEsol": 1.339, "LDA": 1.609, "one-shot HSE06": 1.299, "HSE06": 1.299, "spread_as_percent_of_the_main_value": 22}, "the_compound's_usual_phase": "monoclinic (P2₁/c)", "the_film's_energy_over_that_phase's_crystal_meV_per_cation": {"r²SCAN+rVV10": 1338.9, "r²SCAN": 1170.0, "PBEsol": 1106.3, "LDA": 1306.8, "one-shot HSE06": 1085.2, "HSE06": 1084.9}, "its_own_crystal's_part_of_that_meV_per_cation": {"r²SCAN+rVV10": 34.8, "r²SCAN": 50.0, "PBEsol": 52.3, "LDA": 40.1, "one-shot HSE06": 62.4, "HSE06": 62.7}}, "r²SCAN+rVV10_stress": {"about": "The film's stress beyond its crystal's, as the mean of its two faces. It's positive where a face would shrink, and x is along the cell's first axis.", "excess_stress_N_per_m": {"xx": 0.56, "yy": 3.78, "xy": -0.41}}, "r²SCAN+rVV10_polarisation": {"the_crystal's_bound_charge_by_formal_charges": "0.91 e on each face of the cell (39 μC/cm²), positive on the bottom"}, "levels_eV": {"the_top's_vacuum_over_the_bottom's": {"r²SCAN+rVV10": 1.33, "r²SCAN": 1.33, "PBEsol": 1.23, "LDA": 1.23, "HSE06": 1.44}, "about_the_edges": "Against the vacuum beside each face. The film's own edges are its last filled and first empty levels, wherever in the film they lie.", "the_film's_own_edges": {"r²SCAN+rVV10": {"top": {"ionisation_energy": 7.57, "electron_affinity": 3.55}, "bottom": {"ionisation_energy": 6.24, "electron_affinity": 2.22}, "gap": 4.02}, "one-shot HSE06": {"top": {"ionisation_energy": 8.32, "electron_affinity": 3.09}, "bottom": {"ionisation_energy": 6.98, "electron_affinity": 1.76}, "gap": 5.22}, "HSE06": {"top": {"ionisation_energy": 8.31, "electron_affinity": 3.25}, "bottom": {"ionisation_energy": 6.87, "electron_affinity": 1.81}, "gap": 5.06}}}, "r²SCAN+rVV10_structure": {"about": "Coordinations are Hoppe's effective ones, with their weighted bond lengths. An anion's charge is Bader's, with its hydrogens'. A face's anions are those down to 1.2 Å under its outer layer of cations.", "space_group_within_0.05_A": "P1", "its_cut_leaves_two_like_faces": false, "the_crystal": {"coordination": 6.8, "bond_A": 2.148, "bader_charge_e": 2.68, "anions": ["4 O on 3 cations at 2.12 Å, -1.33 e", "4 O on 4 cations at 2.19 Å, -1.35 e"]}, "layers_of_cations_from_the_top": {"coordination": [4.9, 5.5, 4.7], "bond_A": [2.064, 2.114, 2.061], "bader_charge_e": [2.59, 2.64, 2.59]}, "spacings_between_them_A": [1.583, 1.771], "their_changes_from_the_crystal's_percent": [-11.7, -1.3], "each_face's_anions_and_any_foreign_ones_inside": {"top": ["3 O on 2 cations at 1.98 Å, -1.22 e", "2 O on 3 cations at 2.12 Å, -1.35 e"], "bottom": ["1 O on 2 cations at 2.03 Å, -1.31 e", "3 O on 3 cations at 2.15 Å, -1.31 e"]}, "cell_A": [[5.273, 0.0, 0.0], [0.0, 7.175, 0.0], [0.0, 0.0, 19.1]], "fractional_positions": {"O": "0.1103 0.2837 0.6334; 0.6581 0.5966 0.6051; 0.6565 0.9783 0.5926; 0.1602 0.7763 0.5837; 0.8622 0.2746 0.5196; 0.2440 0.0369 0.4896; 0.2976 0.4991 0.4894; 0.7972 0.6102 0.4760; 0.6985 0.9764 0.4503; 0.7849 0.2941 0.3813; 0.2618 0.2642 0.3812; 0.0938 0.7735 0.3666", "Zr": "0.0088 0.0594 0.5821; 0.9911 0.5077 0.5776; 0.5185 0.7724 0.5339; 0.5321 0.2496 0.4601; 0.0407 0.5141 0.4072; 0.0208 0.0335 0.4014"}}, "notes_on_the_results": {"doubts": ["This film has left the phase that it was cut from, so its values are those of what it became, and its energy for each area isn't that phase's surface energy. "]}, "run_times": ["a crystal's r²SCAN+rVV10 relaxation in VASP, with steps from PET-MAD, 10 runs (12 to 24 atoms): 274 to 1,537 s each on 16 vCPUs (AMD EPYC, Intel Xeon).", "a search of the faces with the learned potential PET-MAD, 2 runs (18 atoms): 131 to 212 s each on 16 vCPUs (Intel Xeon).", "a film's r²SCAN+rVV10 relaxation in VASP, with steps from PET-MAD, 7 runs (18 atoms): 211 to 2,160 s each on 8 vCPUs (AMD EPYC, Intel Xeon).", "relaxations with the learned potential PET-MAD (18 atoms): 38 s on 8 vCPUs (AMD EPYC).", "a film's single points in VASP, in r²SCAN+rVV10, r²SCAN, PBEsol and the LDA, with Bader's charges by critic2 (18 atoms): 345 s on 8 vCPUs (AMD EPYC).", "a film's one-shot HSE06 single point in VASP, after one in r²SCAN+rVV10 (18 atoms): 192 s on 16 vCPUs (AMD EPYC).", "a film's HSE06 single point in VASP, after one in r²SCAN+rVV10 (18 atoms): 735 s on 16 vCPUs (AMD EPYC).", "a crystal's single points in VASP, in r²SCAN+rVV10, r²SCAN, PBEsol and the LDA, with Bader's charges by critic2 (12 atoms): 174 s on 8 vCPUs (AMD EPYC).", "a crystal's one-shot HSE06 single point in VASP, after one in r²SCAN+rVV10, 3 runs (12 atoms): 171 to 197 s each on 8 vCPUs (AMD EPYC).", "a crystal's HSE06 single point in VASP, after one in r²SCAN+rVV10, 3 runs (12 atoms): 850 to 1,197 s each on 32 vCPUs (AMD EPYC).", "a crystal's single points in VASP, in r²SCAN+rVV10, r²SCAN, PBEsol and the LDA, with Bader's charges by critic2, 2 runs (12 atoms): 179 to 240 s each on 16 vCPUs (AMD EPYC).", "a crystal's r²SCAN+rVV10 relaxation in VASP, with steps from PET-MAD, 2 runs (12 atoms): 330 to 446 s each on 8 vCPUs (Intel Xeon)."]}